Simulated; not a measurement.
{"formula": "HfCo5Al4", "space_group": "P4/mmm", "property": "magnetic ground state among collinear orders", "method": {"name": "r²SCAN", "program": "dft", "known_error": "On metals of V to Ni other than oxides and halides in our tests, it told rightly whether a magnet has a net moment or is an antiferromagnet in 82 of 96, made strong magnets' net moments 14% too large on average, and gave moments to 13 of 22 that have no magnetic order. Its competing phases and elements may have used any of our builds. Put on one zero, their energies agreed within 0.13 meV per atom in nine of ten, but about one magnetic run in fifty ended in another state."}, "notes": ["The moments are spins alone, and a site's is that within a sphere whose radius is about 0.4 of its atom's shortest bond.", "A label such as Co1 counts that element's sites, in the structure's order.", "The values with spin–orbit coupling rest on a further run, with no atom moved and the spins started along c. All the others leave it out.", "r²SCAN puts the magnetic metals Cr, Fe and Co too low in energy beside many of their compounds, so one that has been made can seem unstable, most of all where that element is among its competing phases.", "Plain r²SCAN's moments in the antiferromagnetic metals that we tested were about right where the measured ones are large, but 1 to 2 μB too high where those are about 2 μB or less. Plain r²SCAN also gives moments, small or large, to many metals that have no magnetic order."], "caution": "Some of these results are doubtful; see the notes after them.", "values": {"magnetic_order": "antiferromagnetic", "kind_of_order_is_decided_in_this_method": true, "net_moment_μB_per_formula_unit": 0.0, "site_moments_μB": {"Co1": [0.7, -0.7], "Co2": [1.07, -1.07], "Co3": [0.74, -0.74]}, "with_spin_orbit": {"sizes_of_spin_moments_μB": {"Co": {"from": 0.7, "to": 1.06}}}, "without_it_on_the_same_k_points": {"sizes_of_spin_moments_μB": {"Co": {"from": 0.7, "to": 1.06}}}, "list_of_orders": [{"order": "the ground state's order (spins opposed in all of the Co1–Co3 pairs at 2.77 Å, none of the Co2–Co3 pairs at 2.82 Å, half of the Co1–Co1 pairs at 2.90 Å and half of the Co2–Co2 pairs at 2.90 Å)", "energy_meV_per_magnetic_atom": -12.2}, {"order": "spins opposed in none of the Co1–Co3 pairs at 2.77 Å, none of the Co2–Co3 pairs at 2.82 Å, half of the Co1–Co1 pairs at 2.90 Å and half of the Co2–Co2 pairs at 2.90 Å", "energy_meV_per_magnetic_atom": -7.4}, {"order": "spins opposed in all of the Co1–Co3 pairs at 2.77 Å, all of the Co2–Co3 pairs at 2.82 Å, half of the Co1–Co1 pairs at 2.90 Å and half of the Co2–Co2 pairs at 2.90 Å", "energy_meV_per_magnetic_atom": -4.1}, {"order": "spins opposed in all of the Co1–Co3 pairs at 2.77 Å, all of the Co2–Co3 pairs at 2.82 Å, none of the Co1–Co1 pairs at 2.90 Å and none of the Co2–Co2 pairs at 2.90 Å", "energy_meV_per_magnetic_atom": 0}]}, "structure": {"cell": {"a": 2.904, "c": 14.645}, "sites": [["Hf", "1a", 0, 0, 0], ["Co", "1d", 0.5, 0.5, 0.5], ["Co", "2h", 0.5, 0.5, 0.116], ["Co", "2h", 0.5, 0.5, 0.3101], ["Al", "2g", 0, 0, 0.2135], ["Al", "2g", 0, 0, 0.4045]], "relaxed_in": "r²SCAN", "starting_structure": "a calculated one from the Alexandria database"}, "ground_state": {"method": "r²SCAN", "program": "dft", "energy_above_hull_meV_per_atom": 78}, "notes_on_the_results": {"notes": ["By their coarse meshes of k-points, the list's energies can be several meV off.", "Spins are opposed in all of the Co1–Co3 pairs at 2.78 Å and in none of the Co2–Co3 pairs at 2.84 Å.", "This is the lowest state found from 30 collinear starts. The list's distances and energies, per Co, are from rougher runs with fewer k-points, on the structure relaxed from parallel spins. With the two compared states relaxed and with the full k-points, this state lies 19.7 meV per Co below the state that parallel spins led to. Some spins of a parallel start turned over by themselves, so there is no relaxed parallel state to compare with. The list leaves out further states, from +0.8 up.", "In its magnetic order, a distortion strains the crystal by up to 1.5%, which is averaged out in the structure that is given."]}}